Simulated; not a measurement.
{"formula": "GaAlAs2", "space_group": "R3m", "property": "band gap under pressure", "method": {"name": "r²SCAN, from cells of slightly less and more volume with the shape and atoms relaxed, at 0 K", "program": "dft", "known_error": "In our tests of r²SCAN on nine mostly stiff crystals without moments, the gap's dE/d ln V was on average 1.0 eV from the measured one and its dE/dP 7 meV per GPa, though a soft crystal's error per GPa can be many times that."}, "notes": ["The remaining notes are on the crystal's structure and ground state.", "The gap in r²SCAN is typically 20 to 30% too narrow, by our tests."], "values": {"gap_slope_with_pressure_meV_per_GPa": 82.6, "gap_slope_with_log_volume_eV": -6.13, "least_direct_gap_slope_with_log_volume_eV": -6.13, "hydrostatic_bulk_modulus_GPa": 74.2}, "structure": {"cell": {"a": 4.012, "c": 19.652}, "sites": [["Ga", "3a", 0, 0, 0], ["Al", "3a", 0, 0, 0.4995], ["As", "3a", 0, 0, 0.125], ["As", "3a", 0, 0, 0.6247]], "relaxed_in": "r²SCAN", "starting_structure": "a calculated one from the Materials Project"}, "ground_state": {"method": "r²SCAN", "program": "dft", "energy_above_hull_meV_per_atom": 3, "band_gap_eV": 1.34, "magnetic_order": "none"}, "notes_on_the_results": {"notes": ["With 2% less and more volume (steps of 0.02 in ln V), and the shape and atoms relaxed, the pressure changes by +1.55 and −1.42 GPa, which is a bulk modulus of 74.2 GPa. Each 1% of volume changes a by 0.34% and c by 0.33%.", "The r²SCAN gap changes by +122 meV when squeezed and by −124 meV when stretched, so dE/d ln V is −6.13 eV and dE/dP is 82.6 meV per GPa.", "The gap stays direct, so the least direct gap has nearly the same slope."]}, "run_times": {"this_property": ["r²SCAN relaxation in a fixed cell, 5 runs (4 atoms, 500 k-points): from 9 s (1 step) to 19 s (4 steps) on 4 vCPUs (AMD EPYC), summing to 70 s.", "r²SCAN single point with band energies, 3 runs (4 atoms, 108 k-points): from 7 s (bands at 46 k-points) to 7 s (bands at 39 k-points) on 4 vCPUs (AMD EPYC), summing to 21 s.", "Together these used 6.1 vCPU-minutes."]}}